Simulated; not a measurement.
{"formula": "LaNi6Cu6", "space_group": "Immm", "property": "optical response and colour of a metal", "method": {"name": "r²SCAN", "program": "dft", "known_error": "In our tests on 21 metals, its reflectance near 633 nm missed the measured one by 4 percentage points in the median, but by 19 to 28 in copper, TiN and AuAl₂, and in an earlier test by 38 in VN."}, "notes": ["The spectrum is that of independent particles, without local fields or spin–orbit coupling. The free electrons' damping isn't calculated, but taken as 0.1 eV. The transitions between bands are smeared by 0.1 eV, and their lifetimes, which would smooth peaks and dips, are left out.", "A reflectance is a flat surface's at normal incidence, and the colour is that of its mirror reflection in daylight. They and ε are means over polarisations. The film is free-standing and has that mean ε, and the sunlight is AM1.5G. The sphere is far smaller than the wavelength, and a value for a range is a mean over photon energy.", "r²SCAN puts the filled d bands of Cu too high, so any transitions from them begin too low, in a true metal by some tenths of an eV. r²SCAN misplaces the f levels of La, so the transitions from or to them are unreliable.", "The lowest plasmon is taken as the first energy at which ε₁ rises through zero with an ε₂ under 2, or under 5 if that zero is sharp. The strongest peak of energy loss can lie far higher. Over 8 eV ε₁ often grazes zero, so the plasmon can be many eV wide, and another zero could have counted. Its energy hasn't been tested against measurement."], "values": {"unscreened_plasma_energy_of_free_electrons_eV": 3.57, "least_unscreened_plasma_energy_over_polarisations_eV": 2.85, "polarisation_of_plasmon_and_onset": "along a", "lowest_plasmon_eV": 9.51, "interband_onset_eV": null, "reflectance_percent": {"450 nm": 52, "550 nm": 56, "633 nm": 57, "650 nm": 58}, "permittivity_at_633_nm": {"ε1": -3.9, "ε2": 20}, "interband_ε2": {"0.5 eV": 95, "0.75 eV": 60, "1 eV": 41, "1.25 eV": 30, "1.5 eV": 24, "2 eV": 19, "3 eV": 14, "5 eV": 7.2}, "plasmonic_quality_−ε1/ε2_at_633_nm": 0.2, "colour_CIELAB": {"L*": 80, "a*": 0, "b*": 3, "C*": 3}, "sunlight_absorbed_by_an_opaque_piece_percent": 37, "daylight_through_a_10_nm_film_percent": 24, "width_of_hyperbolic_range_eV": 0.0, "absorption_of_a_small_sphere_in_water_um2_per_um3": {"400 to 700 nm": 16, "700 to 1350 nm": 5.1}, "mean_interband_ε2_from_800_to_2500_nm": 45}, "structure": {"cell": {"a": 4.714, "b": 8.341, "c": 8.348}, "sites": [["La", "2a", 0, 0, 0], ["Ni", "4h", 0, 0.2683, 0.5], ["Ni", "8k", 0.25, 0.25, 0.25], ["Cu", "4g", 0, 0.354, 0], ["Cu", "4i", 0, 0, 0.3573], ["Cu", "4j", 0.5, 0, 0.2299]], "relaxed_in": "r²SCAN", "starting_structure": "a calculated one from the Alexandria database"}, "ground_state": {"method": "r²SCAN", "program": "dft", "energy_above_hull_meV_per_atom": 48, "magnetic_order": "none"}, "notes_on_the_results": {"notes": ["The free electrons' plasma energy is 3.57 eV (4.0 along a, 2.9 along b and 3.8 along c). The plasmon is given for light polarised along a, where the crystal conducts best. With the transitions between bands, the lowest plasmon lies at 9.51 eV, where that polarisation's ε₁ rises through zero and ε₂, with the free electrons' part, is 1.8.", "For light polarised along a, the ε₂ of the transitions between bands is already over 1 at 0.3 eV, the lowest energy that is looked at, so no onset is given. A clear window, in which it stays under 1 just above the plasmon, is looked for only where the plasmon lies under 5 eV.", "At 633 nm, depending on the polarisation, it reflects 56% along a, 61% along b and 56% along c, a contrast of 5 points.", "The absorption of a small sphere of it in water has no strong, clear peak between 0.5 and 5 eV, but rises to 75 μm² per μm³ by 5 eV. The sphere's plasmon needs ε₁ near −3.5 and a small ε₂.", "From 0.63 eV to 0.74 eV, ε₁ is negative for one polarisation and positive for another. But to count as hyperbolic it has to be larger in size than ε₂ in both, and no such range is 0.05 eV wide. Within that stretch it comes nearest at 0.68 eV, where ε is −56 + 68i along a, 2.0 + 69i along b and −34 + 70i along c."]}, "run_times": {"this_property": ["r²SCAN single point with independent-particle optics (13 atoms, 360 k-points, 213 bands, k·p interpolation between the k-points): 7.3 min on 4 vCPUs (Intel Xeon)."]}}